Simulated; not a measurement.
{"formula": "C12H13NO4S", "space_group": "P-1", "property": "spin–orbit splittings at the band edges", "method": {"name": "r²SCAN with spin–orbit coupling", "program": "dft", "known_error": "In our tests on 11 semiconductors with no atom heavier than tellurium, r²SCAN's split-off energies were typically 5% under the measured ones (in Carrier and Wei, arXiv:cond-mat/0403409), while its gaps are usually too narrow, and its spin splittings have had only one test against measurement (Sakano et al., arXiv:1205.3005)."}, "notes": ["The bands, and so the gap, were made self-consistent with spin–orbit coupling, with no atom moved.", "The crystal has an inversion, which with time reversal keeps every level twofold, so no band's spins are split.", "Coordinates of k are in the reciprocal axes of the conventional cell.", "The remaining notes are on the crystal's structure and ground state.", "In a crystal of molecules, the gap in r²SCAN+rVV10 was typically 35 to 45% narrower than by G₀W₀ in our tests."], "structure": {"cell": {"a": 5.853, "b": 8.166, "c": 12.833, "alpha": 106.75, "beta": 92.16, "gamma": 105.6}, "sites": [["C", "2i", 0.0657, 0.2162, 0.1618], ["C", "2i", 0.1002, 0.164, 0.2539], ["C", "2i", 0.0951, 0.7091, 0.2716], ["C", "2i", 0.0922, 0.9341, 0.7081], ["C", "2i", 0.1299, 0.3747, 0.7857], ["C", "2i", 0.148, 0.3352, 0.5567], ["C", "2i", 0.1648, 0.8309, 0.8918], ["C", "2i", 0.205, 0.3726, 0.8972], ["C", "2i", 0.2935, 0.7896, 0.2162], ["C", "2i", 0.2762, 0.5035, 0.6475], ["C", "2i", 0.3226, 0.9818, 0.7623], ["C", "2i", 0.3586, 0.9289, 0.8544], ["H", "2i", 0.0643, 0.9754, 0.6369], ["H", "2i", 0.1061, 0.2505, 0.9126], ["H", "2i", 0.1315, 0.363, 0.479], ["H", "2i", 0.2165, 0.2933, 0.1327], ["H", "2i", 0.1763, 0.4861, 0.9597], ["H", "2i", 0.1958, 0.7904, 0.9631], ["H", "2i", 0.1762, 0.602, 0.663], ["H", "2i", 0.2784, 0.1968, 0.2958], ["H", "2i", 0.2343, 0.2299, 0.5487], ["H", "2i", 0.3957, 0.3858, 0.9039], ["H", "2i", 0.4529, 0.5608, 0.628], ["H", "2i", 0.4886, 0.96, 0.3631], ["H", "2i", 0.4629, 0.0366, 0.1042], ["O", "2i", 0.2435, 0.932, 0.4684], ["O", "2i", 0.2842, 0.6295, 0.435], ["O", "2i", 0.2852, 0.7358, 0.116], ["O", "2i", 0.3158, 0.4637, 0.7474], ["N", "2i", 0.485, 0.9222, 0.2803], ["S", "2i", 0.1454, 0.7409, 0.4122]], "relaxed_in": "r²SCAN+rVV10", "starting_structure": "a measured one from the Crystallography Open Database"}, "values": {"r²SCAN_gap_without_the_coupling_eV": 3.48, "r²SCAN_gap_with_the_coupling_eV": 3.48, "valence_top_at": "zone-boundary point k = (0, 0.5, −0.5)", "conduction_bottom_at": "zone-boundary point k = (0.5, 0, 0)", "valence_spin_splitting_meV": 0, "valence_spin_splitting_coefficient_α_eV_Å": 0, "conduction_spin_splitting_meV": 0, "conduction_spin_splitting_coefficient_α_eV_Å": 0}, "ground_state": {"method": "r²SCAN+rVV10", "program": "dft", "energy_above_hull_meV_per_atom": 230, "magnetic_order": "none"}, "notes_on_the_results": {"notes": ["Without the coupling, neither edge is a threefold level that lies clear of the other bands, so no split-off energy is given.", "The remaining notes are on the crystal's structure and ground state.", "Its volume ends 7% smaller than in the measured structure from which it began. The calculation leaves out thermal and zero-point expansion."]}, "run_times": {"this_property": ["r²SCAN single point, 2 runs (62 atoms): 28 s (24 k-points) and 34 s (96 k-points) on 16 vCPUs (Intel Xeon).", "r²SCAN single point with band energies, 2 runs (62 atoms, 24 k-points): 30 s (bands at 110 k-points) and 50 s (bands at 45 k-points) on 16 vCPUs (Intel Xeon).", "r²SCAN+SOC single point with band energies (62 atoms, 24 k-points, with a search for the band edges over many further k-points): 35 s on 16 vCPUs (Intel Xeon).", "Together these used 47 vCPU-minutes."]}}